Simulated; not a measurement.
{"formula": "MgMn2S4", "space_group": "P2/m", "property": "altermagnetism and spin splitting", "method": {"name": "r²SCAN", "program": "dft", "known_error": "Its classing of a given order agreed with a second analysis for all 137 antiferromagnets in our tests, so it is as sure as the calculated order and structure."}, "notes": ["These values belong to the calculated collinear order, which may well not be the real one, and another order would have others.", "The remaining notes are on the crystal's structure and ground state.", "r²SCAN can choose the wrong magnetic order, or give one to a crystal that really has none."], "caution": "The crystal's structure or ground state is in some doubt; see the notes after the results.", "values": {"is_altermagnet": false, "largest_spin_moment_within_a_sphere_μB": 3.64}, "structure": {"cell": {"a": 6.032, "b": 3.404, "c": 6.354, "beta": 91.73}, "sites": [["Mg", "1a", 0, 0, 0], ["Mn", "1d", 0.5, 0, 0], ["Mn", "1f", 0, 0.5, 0.5], ["S", "2m", 0.205, 0, 0.6658], ["S", "2n", 0.2886, 0.5, 0.1599]], "relaxed_in": "r²SCAN", "starting_structure": "a calculated one from the Materials Project"}, "ground_state": {"method": "r²SCAN", "program": "dft", "energy_above_hull_meV_per_atom": 77, "magnetic_order": "antiferromagnetic"}, "notes_on_the_results": {"notes": ["In the calculated order, spins are opposed in all of the Mn1–Mn1 pairs at 3.40 Å and in all of the Mn2–Mn2 pairs at 3.40 Å. An element's sites are numbered as they come in the structure. The real crystal's pattern can be another.", "It isn't an altermagnet, since a translation takes one spin's atoms to the other's, which makes the two spins' bands the same at every k-point. None of the orders that were searched is one.", "The remaining notes are on the crystal's structure and ground state.", "The crystal's relaxation began in space group Pm with 7 atoms in the primitive cell, and ended within 0.03 Å of the higher symmetry of space group P2/m.", "Another structure of this formula, one from the Materials Project in space group Imma, lies 35 meV per atom below the crystal.", "In its magnetic order, a distortion shifts atoms by up to 0.01 Å, which is averaged out in the structure that is given.", "Without a U, the gap in r²SCAN of a compound with moments on an open d shell can be several times too narrow."]}}